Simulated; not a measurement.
{"formula": "Na2MgCl4", "space_group": "Pbam", "property": "electronic permittivity and Born charges", "method": {"name": "HSE06 perturbation theory, with the ions held, on the structure from r²SCAN", "program": "dft", "known_error": "In our tests of HSE06 on 19 crystals without moments, the electronic permittivity was typically 2% from the measured one, and at worst 35% too low."}, "notes": ["The indices and the reflectance, at normal incidence, hold well below the gap and above the vibrations, and the polarisability is by Clausius and Mossotti's relation. A single permittivity is a mean over directions, and the single index and the reflectance follow from the mean electronic permittivity. The principal indices are listed lowest first, and the birefringence is their spread.", "Tensors have x along a and y in the plane of a and b, and a Born tensor is that of the atom at its site's listed position, with a row for each direction of the field. An element's sites are numbered in the structure's order.", "The structure's stability wasn't tested in HSE06.", "The remaining notes are on the crystal's structure and ground state.", "The gap of a halide in r²SCAN is typically 25 to 35% too narrow, by our tests."], "caution": "Some of these results are doubtful; see the notes after them.", "structure": {"cell": {"a": 6.88, "b": 11.881, "c": 3.799}, "sites": [["Na", "4g", 0.0838, 0.3193, 0], ["Mg", "2b", 0, 0, 0.5], ["Cl", "4g", 0.2373, 0.0443, 0], ["Cl", "4h", 0.1218, 0.8046, 0.5]], "relaxed_in": "r²SCAN", "starting_structure": "a calculated one from the Materials Project"}, "values": {"electronic_permittivity": 2.55, "refractive_index": 1.6, "principal_refractive_indices": [1.586, 1.601, 1.603], "birefringence": 0.017, "reflectance_below_the_gap": 0.053, "electronic_polarisability_Å3_per_formula_unit": 12.6, "electronic_permittivity_tensor": [[2.52, 0, 0], [0, 2.56, 0], [0, 0, 2.57]], "born_charges_e": [{"site": "Na", "mean": 1.15, "tensor": [[1.23, 0.06, 0], [0.1, 1.15, 0], [0, 0, 1.07]]}, {"site": "Mg", "mean": 2.09, "tensor": [[1.84, -0.1, 0], [-0.04, 2.08, 0], [0, 0, 2.36]]}, {"site": "Cl1", "mean": -1.12, "tensor": [[-1.17, -0.11, 0], [-0.13, -0.96, 0], [0, 0, -1.23]]}, {"site": "Cl2", "mean": -1.07, "tensor": [[-0.97, 0.09, 0], [0.08, -1.23, 0], [0, 0, -1.02]]}]}, "measured": ["Measured: refractive index 1.579 (at 589 nm, least principal value).", "Measured: refractive index 1.6 (at 589 nm, greatest principal value)."], "ground_state": {"method": "r²SCAN", "program": "dft", "energy_above_hull_meV_per_atom": 8, "magnetic_order": "none"}, "notes_on_the_results": {"notes": ["Those differ slightly, which adds to the error of any difference between the runs, and can by itself fail a check.", "The field's k-mesh was a little too coarse. So HSE06's response is corrected by two thirds of the change that r²SCAN shows from that mesh to a converged one, since HSE06's electronic permittivity changed by about that share in our tests. Uncorrected, the mean electronic permittivity is 2.54.", "The remaining notes are on the crystal's structure and ground state.", "Learned potentials relaxed some other structures of this formula and put them higher, and DFT didn't calculate them, so one may still be lower."]}, "run_times": {"this_property": ["HSE06 single point (14 atoms, 8 k-points): 5 s on 16 vCPUs (AMD EPYC).", "HSE06 DFPT permittivity and Born charges with their ground state (14 atoms, 8 k-points): 3.1 min on 16 vCPUs (AMD EPYC).", "r²SCAN DFPT permittivity and Born charges with their ground state (14 atoms, 8 k-points): 1.7 min on 4 vCPUs (Intel Xeon).", "r²SCAN DFPT permittivity and Born charges with their ground state (14 atoms, 30 k-points, further k-points of its own for the field's response): 11 s on 16 vCPUs (AMD EPYC).", "Together these used 61 vCPU-minutes."]}}